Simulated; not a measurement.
{"material": "amorphous SiO₂/largely crystalline HfO₂ with an oxide layer of 75% Ta and 25% Cs", "family": "dipole layers between amorphous silica and largely crystalline hafnia", "design": {"dopant": "Ta", "codopant": "Cs", "share": 25}, "added_cations_1e14_per_cm2": {"Cs": 1.81, "Ta": 5.44}, "method": "Learned potentials made this structure. NEP89 quenched the two films, and PET-MAD relaxed them, and then, with every mass set to 25 u, melted the middle of the stack at 5000 K, held it at 3200 K for 4.5 ps, cooled it to 1400 K in 9 ps and then to 100 K, and relaxed it. r²SCAN at 500 eV (PAW, Γ point, dipole correction) then relaxed it for up to 12 steps, towards 0.12 eV/Å. Atoms tagged 0 stayed where the potentials put them, and those tagged 2 moved as one body. The undoped stacks' and crystalline oxides' values were calculated beforehand in the DFT code, with the same PAW files. A threshold shift is the vacuum step of a blank, which is the same stack with a layer of HfO₂, less this stack's.", "check_against_measurements": "This method missed its check: for six elements, differences between mean shifts were 0.32 V off, where 0.25 was allowed and predicting no change gives 0.44. That supports a large change's direction, and not its size. The other quantities are unchecked. No measured shift was compared for Cs.", "limits": "There is no silicon channel, gate metal or fixed charge, and the layer was put at the interface by hand. The potentials have no explicit long-range electrostatics. PET-MAD's energies favour large dipoles more than r²SCAN's do, so it probably exaggerates differences between layers. The slab's free faces can set its gap. The melt's height is fixed by an assumed volume for each oxide, which the added thickness mostly repeats.", "note": "This is one small glass. Its step scatters from glass to glass by 0.6 to 1.2 V, depending on the layer, so only the mean of many is a prediction. A state's shares are as the DFT code divides it among the atoms, and another division would give other shares.", "zero_of_the_shifts": "The blank only adds HfO₂ to HfO₂, which should shift nothing, yet its vacuum step lies 0.26 ± 0.05 V from that of the stack with no layer, for an unknown cause. So the zero of these shifts is unsure by about that much, and those from the blank were mostly more negative than the measured ones.", "threshold_shift_of_all_cells_V": {"mean": -0.837, "standard_error": 0.093, "cells": 128, "mean_from_the_stack_with_no_layer": -0.572}, "r2SCAN": {"vacuum_step_hafnia_less_silica_eV": 2.011, "slab_gap_eV": 2.513, "highest_filled_state_shares": {"Si": 0.0, "O": 0.95, "Hf": 0.05, "Cs": 0.0, "Ta": 0.0}, "lowest_empty_state_shares": {"Si": 0.25, "O": 0.72, "Hf": 0.0, "Cs": 0.02, "Ta": 0.0}, "threshold_shift_V": -4.153, "largest_force_left_eV_per_angstrom": 0.061, "dopants": {"Cs": {"effective_coordination_number": 8.94, "oxygen_bond_angstrom": 3.237, "share_of_its_oxygens_on_Si": 0.83, "share_of_its_oxygens_on_Hf": 0.12}, "Ta": {"effective_coordination_number": 4.87, "oxygen_bond_angstrom": 1.925, "share_of_its_oxygens_on_Si": 0.26, "share_of_its_oxygens_on_Hf": 0.67}}, "Si_O_Si_bridges": 44, "oxygens_on_one_Si": 8, "O_O_bonds": 0}, "structure_from_the_learned_potentials": {"cell_angstrom": [10.5, 10.5, 30.0], "elements": "Si Si O O O Si O Si Si O O Si O O Si O O O O O O Si O O Si Si Si Si O O O Si O O O O Si O Si O O O O O Si O O O Si O O Si O Si O O Si O O O Si O Si O O O O O Si O Si O Hf O Hf O O O O O O O O O Hf Hf Hf Hf O O O O O O O Hf Hf Hf O O O O O Hf Hf O O O O Hf O Hf O O O Hf O Hf Hf O Hf O O Hf O O O O Hf Hf Hf O Hf O O O O O Hf O Hf O O O Cs Ta O O O O O Ta O O O O O O O Ta O Cs O O Ta O Ta Ta", "tags": "110100111011100001001011010000100110001000000011011111000101111100111011111111111121212121222112112221222221222212122122121212212121112121111222111111111111111111111111", "positions_angstrom": [[8.909, 5.083, 13.236], [5.706, 7.521, 9.581], [6.332, 1.3, 5.262], [2.272, 1.784, 18.637], [5.314, 8.679, 8.47], [4.929, 1.329, 6.116], [4.842, 1.647, 11.727], [7.902, 3.711, 10.672], [2.606, 10.295, 13.505], [9.841, 3.925, 6.99], [6.382, 3.671, 11.288], [10.058, 0.086, 14.206], [0.949, 3.761, 11.551], [1.359, 10.039, 5.509], [8.41, 9.022, 7.457], [3.289, 8.158, 5.689], [5.456, 6.79, 6.486], [8.674, 4.81, 11.599], [3.045, 9.826, 7.702], [9.927, 9.384, 7.028], [4.454, 6.597, 10.082], [8.284, 3.799, 7.451], [2.806, 2.353, 10.214], [9.604, 1.107, 13.02], [10.483, 0.13, 6.154], [9.718, 7.958, 12.86], [7.74, 1.018, 6.037], [6.879, 6.454, 7.18], [4.402, 2.863, 6.196], [0.426, 1.409, 7.024], [2.292, 3.114, 13.645], [3.821, 6.833, 6.468], [3.861, 0.31, 5.426], [4.954, 3.264, 13.751], [7.878, 4.512, 14.294], [8.003, 7.577, 6.852], [0.567, 2.962, 7.416], [3.082, 6.84, 7.947], [1.647, 3.477, 10.15], [7.867, 2.301, 7.023], [8.279, 9.181, 9.049], [9.19, 0.723, 5.283], [6.716, 6.516, 8.8], [3.444, 5.372, 5.842], [4.472, 10.071, 8.475], [1.948, 3.514, 6.841], [7.068, 1.815, 13.019], [4.117, 10.494, 9.964], [2.856, 9.693, 6.072], [8.852, 6.704, 13.352], [8.598, 2.267, 10.895], [3.435, 5.761, 9.124], [6.55, 8.189, 10.788], [8.288, 1.264, 12.117], [8.104, 3.951, 9.043], [0.556, 2.949, 9.034], [3.469, 4.04, 6.792], [5.794, 8.031, 17.101], [7.447, 10.14, 6.819], [9.291, 9.192, 13.813], [5.781, 2.707, 12.514], [2.545, 0.331, 11.974], [1.348, 4.246, 13.066], [10.383, 4.545, 13.678], [3.98, 4.497, 8.297], [5.157, 0.792, 7.65], [2.174, 5.047, 9.847], [7.76, 10.389, 11.427], [3.547, 1.118, 10.981], [7.414, 4.981, 6.755], [7.959, 9.021, 10.639], [9.215, 8.253, 11.306], [7.662, 4.312, 20.348], [7.205, 2.513, 16.398], [7.626, 7.843, 20.334], [9.121, 8.446, 18.715], [6.911, 9.744, 19.835], [9.299, 5.157, 20.998], [7.024, 6.123, 19.784], [3.876, 10.158, 17.099], [5.697, 7.882, 21.135], [9.564, 0.078, 20.631], [2.325, 9.506, 24.729], [0.618, 6.764, 19.12], [2.323, 2.822, 23.203], [5.741, 9.855, 18.135], [5.822, 8.071, 23.209], [10.318, 7.448, 17.485], [4.073, 6.668, 22.723], [2.3, 4.389, 17.686], [9.324, 9.502, 24.734], [7.573, 9.19, 22.916], [2.322, 1.446, 24.676], [0.678, 3.781, 19.551], [4.86, 3.924, 18.991], [4.075, 0.157, 24.301], [8.007, 4.523, 16.34], [7.731, 1.025, 20.673], [2.324, 6.696, 24.679], [0.573, 9.19, 22.913], [0.576, 6.669, 22.722], [7.618, 1.677, 18.788], [0.573, 3.94, 22.911], [5.823, 2.823, 23.204], [7.574, 0.156, 24.302], [2.321, 4.255, 24.73], [7.572, 6.67, 22.723], [2.274, 2.672, 21.124], [4.072, 1.419, 22.72], [7.574, 5.406, 24.302], [0.576, 1.418, 22.718], [9.324, 2.822, 23.203], [7.291, 10.429, 16.985], [5.825, 4.251, 24.732], [9.459, 7.878, 21.171], [4.073, 5.406, 24.304], [7.575, 1.418, 22.719], [0.923, 2.994, 17.454], [0.574, 5.406, 24.301], [9.324, 6.693, 24.676], [0.3, 9.02, 20.116], [4.074, 3.94, 22.915], [2.716, 5.427, 20.666], [9.324, 8.072, 23.207], [2.034, 7.965, 21.056], [4.077, 9.192, 22.912], [9.324, 1.442, 24.672], [9.598, 3.197, 16.556], [2.325, 8.072, 23.206], [3.858, 7.289, 20.509], [0.574, 0.157, 24.299], [3.117, 8.761, 13.659], [0.627, 5.686, 20.763], [7.487, 4.042, 18.373], [5.823, 9.5, 24.738], [0.935, 7.509, 15.663], [9.324, 4.253, 24.73], [3.971, 9.19, 19.462], [2.932, 3.806, 19.519], [6.437, 2.759, 20.954], [0.544, 1.778, 20.43], [5.825, 1.44, 24.671], [7.574, 3.94, 22.913], [5.821, 6.691, 24.678], [6.198, 9.292, 14.363], [3.545, 2.424, 14.992], [9.573, 0.5, 15.653], [6.032, 5.224, 16.512], [3.612, 6.754, 15.492], [9.128, 6.086, 16.804], [1.15, 10.408, 14.154], [8.623, 1.369, 17.114], [1.232, 9.197, 18.154], [1.641, 0.018, 20.324], [4.04, 6.534, 18.65], [10.195, 1.444, 18.32], [9.157, 2.57, 21.021], [1.972, 2.184, 15.962], [4.635, 2.713, 16.483], [2.128, 7.234, 14.308], [3.722, 0.676, 14.305], [10.238, 6.507, 9.181], [2.211, 5.612, 13.311], [5.12, 1.193, 18.731], [5.884, 2.74, 18.003], [0.786, 7.732, 12.876], [4.795, 6.503, 16.97], [2.712, 10.34, 18.546]]}, "structure_after_r2SCAN": {"cell_angstrom": [10.5, 10.5, 30.0], "elements": "Si Si O O O Si O Si Si O O Si O O Si O O O O O O Si O O Si Si Si Si O O O Si O O O O Si O Si O O O O O Si O O O Si O O Si O Si O O Si O O O Si O Si O O O O O Si O Si O Hf O Hf O O O O O O O O O Hf Hf Hf Hf O O O O O O O Hf Hf Hf O O O O O Hf Hf O O O O Hf O Hf O O O Hf O Hf Hf O Hf O O Hf O O O O Hf Hf Hf O Hf O O O O O Hf O Hf O O O Cs Ta O O O O O Ta O O O O O O O Ta O Cs O O Ta O Ta Ta", "tags": "110100111011100001001011010000100110001000000011011111000101111100111011111111111121212121222112112221222221222212122122121212212121112121111222111111111111111111111111", "positions_angstrom": [[8.88, 5.058, 13.215], [5.697, 7.517, 9.583], [6.332, 1.3, 5.262], [2.125, 1.698, 18.44], [5.314, 8.679, 8.47], [4.929, 1.329, 6.116], [4.874, 1.657, 11.669], [7.895, 3.712, 10.679], [2.602, 10.265, 13.432], [9.841, 3.925, 6.99], [6.382, 3.685, 11.288], [10.054, 0.038, 14.142], [0.89, 3.726, 11.512], [1.359, 10.039, 5.509], [8.41, 9.022, 7.457], [3.289, 8.158, 5.689], [5.456, 6.79, 6.486], [8.691, 4.823, 11.555], [3.045, 9.826, 7.702], [9.927, 9.384, 7.028], [4.446, 6.593, 10.077], [8.284, 3.799, 7.451], [2.825, 2.364, 10.172], [9.613, 1.069, 12.955], [10.483, 0.13, 6.154], [9.718, 7.912, 12.799], [7.74, 1.018, 6.037], [6.879, 6.454, 7.18], [4.402, 2.863, 6.196], [0.426, 1.409, 7.024], [2.259, 3.083, 13.569], [3.821, 6.833, 6.468], [3.861, 0.31, 5.426], [4.9, 3.254, 13.719], [7.783, 4.463, 14.178], [8.003, 7.577, 6.852], [0.567, 2.962, 7.416], [3.082, 6.84, 7.947], [1.644, 3.46, 10.153], [7.867, 2.301, 7.023], [8.279, 9.181, 9.049], [9.19, 0.723, 5.283], [6.716, 6.516, 8.8], [3.444, 5.372, 5.842], [4.472, 10.071, 8.475], [1.948, 3.514, 6.841], [7.064, 1.816, 13.002], [4.116, 10.498, 9.949], [2.856, 9.693, 6.072], [8.854, 6.675, 13.327], [8.584, 2.264, 10.873], [3.426, 5.755, 9.131], [6.512, 8.204, 10.784], [8.275, 1.263, 12.101], [8.104, 3.951, 9.043], [0.556, 2.949, 9.034], [3.469, 4.04, 6.792], [5.681, 7.94, 16.985], [7.447, 10.14, 6.819], [9.293, 9.151, 13.732], [5.773, 2.716, 12.522], [2.522, 0.353, 11.912], [1.302, 4.21, 13.027], [10.345, 4.499, 13.655], [3.98, 4.497, 8.297], [5.157, 0.792, 7.65], [2.174, 5.033, 9.841], [7.732, 10.402, 11.389], [3.56, 1.137, 10.969], [7.414, 4.981, 6.755], [7.926, 9.025, 10.637], [9.146, 8.207, 11.266], [7.519, 4.253, 20.262], [7.025, 2.466, 16.299], [7.44, 7.743, 20.141], [8.949, 8.391, 18.492], [6.722, 9.632, 19.636], [9.172, 5.062, 20.835], [6.881, 6.03, 19.559], [3.717, 10.068, 16.907], [5.512, 7.757, 20.931], [9.376, -0.017, 20.442], [2.118, 9.389, 24.529], [0.407, 6.68, 18.878], [2.116, 2.705, 23.003], [5.59, 9.81, 17.936], [5.616, 7.954, 23.009], [10.158, 7.427, 17.272], [3.867, 6.551, 22.523], [2.183, 4.269, 17.446], [9.118, 9.385, 24.533], [7.366, 9.073, 22.716], [2.116, 1.329, 24.476], [0.529, 3.686, 19.309], [4.707, 3.899, 18.867], [3.869, 0.04, 24.1], [7.876, 4.451, 16.257], [7.55, 0.889, 20.505], [2.117, 6.58, 24.478], [0.367, 9.072, 22.713], [0.37, 6.552, 22.522], [7.454, 1.504, 18.611], [0.366, 3.823, 22.71], [5.617, 2.706, 23.003], [7.368, 0.038, 24.102], [2.114, 4.138, 24.53], [7.365, 6.553, 22.522], [2.075, 2.588, 20.921], [3.866, 1.302, 22.519], [7.367, 5.289, 24.102], [0.369, 1.301, 22.517], [9.117, 2.705, 23.003], [7.106, 10.36, 16.727], [5.618, 4.134, 24.532], [9.283, 7.769, 20.957], [3.866, 5.289, 24.104], [7.368, 1.301, 22.518], [0.777, 2.89, 17.275], [0.368, 5.288, 24.101], [9.117, 6.576, 24.476], [0.105, 8.939, 19.914], [3.867, 3.823, 22.715], [2.532, 5.339, 20.457], [9.117, 7.955, 23.007], [1.792, 7.831, 20.836], [3.87, 9.075, 22.712], [9.117, 1.325, 24.472], [9.444, 3.095, 16.366], [2.118, 7.956, 23.006], [3.665, 7.219, 20.331], [0.368, 0.04, 24.099], [3.101, 8.725, 13.485], [0.476, 5.662, 20.571], [7.435, 3.913, 18.285], [5.616, 9.383, 24.537], [0.841, 7.452, 15.437], [9.118, 4.136, 24.53], [3.789, 9.114, 19.291], [2.759, 3.713, 19.329], [6.269, 2.632, 20.667], [0.35, 1.694, 20.244], [5.618, 1.323, 24.47], [7.368, 3.823, 22.713], [5.614, 6.574, 24.478], [6.164, 9.086, 14.239], [3.468, 2.36, 14.96], [9.528, 0.42, 15.572], [5.913, 5.123, 16.432], [3.554, 6.711, 15.338], [8.999, 6.034, 16.572], [1.142, 10.338, 14.079], [8.452, 1.306, 16.953], [1.074, 9.118, 17.933], [1.447, -0.071, 20.115], [3.844, 6.468, 18.482], [10.018, 1.372, 18.161], [8.958, 2.476, 20.831], [1.846, 2.021, 15.791], [4.511, 2.64, 16.449], [2.1, 7.205, 14.158], [3.73, 0.633, 14.21], [10.26, 6.5, 9.306], [2.165, 5.58, 13.161], [4.938, 1.106, 18.598], [5.772, 2.671, 17.985], [0.776, 7.695, 12.659], [4.681, 6.419, 16.855], [2.547, 10.255, 18.365]]}, "run_times": ["melt and quench of 2 cells with the learned potential PET-MAD, 64 runs (168 atoms): 2,110 to 6,771 s each on 4 vCPUs (AMD EPYC, Intel Xeon).", "r²SCAN relaxation, 128 runs (168 atoms): 144 to 1,174 s each on 16 vCPUs (AMD EPYC, Intel Xeon).", "HSE06 single point, 4 runs (168 atoms): 467 to 1,101 s each on 16 vCPUs (AMD EPYC)."]}